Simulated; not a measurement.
{"formula": "ZnS2", "space_group": "Pa-3", "property": "relaxed structure and ground state", "method": {"name": "revPBE+D3", "program": "dft", "in_general": "The crystal is relaxed with density functional theory in a plane-wave PAW code, using revPBE+D3, with spin. That is revPBE, a GGA functional, with the D3(BJ) correction for dispersion forces. DFT starts from a learned potential's guess (PET-MAD or PET-OMat) where that lies near the starting structure, and from the starting structure too where the guess goes far. A few collinear magnetic orders are tried wherever a moment survives, and the relaxation keeps the starting symmetry unless such an order lowers it. All this is at 0 K, for perfectly ordered crystals, without zero-point energy, spin–orbit coupling or a Hubbard U."}, "structure": {"cell": {"a": 5.873}, "sites": [["Zn", "4a", 0, 0, 0], ["S", "8c", 0.3981, 0.3981, 0.3981]], "relaxed_in": "revPBE+D3", "starting_structure": "a calculated one from the Materials Project", "before_relaxation": {"space_group": "Pa-3", "cell": {"a": 5.945}, "sites": [["Zn", "4a", 0, 0, 0], ["S", "8c", 0.3998, 0.3998, 0.3998]]}}, "values": {"volume_Å3_per_atom": 16.88, "density_g_per_cm3": 4.25, "formation_energy_eV_per_atom": -0.488, "band_gap_eV": 1.46, "least_direct_gap_eV": 1.57, "magnetic_order": "none"}, "notes_on_the_results": {"notes": ["Relaxed ZnS₂: space group Pa-3, 12 atoms in the primitive cell, 16.88 Å³ per atom, 4.25 g/cm³", "Neighbours: Zn has 6 S at 2.49 Å [ZnS₆ octahedron, angles 87 to 93°]. S has 1 S at 2.07 Å and 3 Zn at 2.49 Å.", "Formation energy: −0.488 eV per atom, from hcp Zn (space group P6_3/mmc) and orthorhombic S₈ (space group Fddd).", "Magnetism: no moments survive from a start with parallel spins.", "Band gap (revPBE+D3): 1.46 eV, indirect, from Γ to a point near k = (0.24, 0.24, 0.24). The least direct gap is 1.57 eV, at Γ. Here k is in the reciprocal axes of the conventional cell."]}, "run_times": {"this_calculation": ["revPBE+D3 single point, 2 runs (12 atoms): 5 s (54 k-points, spin-polarised) and 7 s (250 k-points) on 4 vCPUs.", "revPBE+D3 relaxation (12 atoms, 54 k-points, 5 steps): 4 s on 4 vCPUs (AMD EPYC).", "revPBE+D3 single point with band energies, 3 runs (12 atoms, 54 k-points): from 4 s (bands at 9 k-points) to 5 s (bands at 32 k-points) on 4 vCPUs, summing to 13 s.", "s-dftd3, D3 dispersion energies at several volumes (12 atoms): 2 s on 4 vCPUs (AMD EPYC).", "Together these used 2.1 vCPU-minutes."]}}